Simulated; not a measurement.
{"formula": "CuCo3(PO4)4", "space_group": "Pm", "property": "surface energy and band edges", "of": {"face": "(1 0 -1)", "terminations": ["2 O, with O at 0.28 Å and Co at 0.58 Å beneath it as cut", "2 O, with O at 0.24 Å and Co at 0.53 Å beneath it as cut"]}, "method": {"name": "r²SCAN on a slab", "program": "dft", "known_error": "Magnets with a gap are untested, and on ten faces of other crystals ionisation energies were on average 0.8 eV too low in r²SCAN and 0.4 eV off in HSE06, and up to 1.7 and 1.1 too low."}, "notes": ["The slab was started in the crystal's magnetic order, and no other was tried at the face.", "The band edges given are the crystal's own.", "The surface stress is rough: in our test on one face of a metal, it went from 0.8 to 1.9 N/m with the mesh and the thickness.", "The moments are sizes, for each element's outermost atoms, however deep those lie. Each is within a sphere whose radius is about 0.4 of its atom's shortest bond, so a change in that bond at the face changes the value by that alone.", "The cut breaks 6.4 Co–O (1.93 to 2.15 Å) bonds per nm², for the two new faces together.", "The slab's two sides differ, so its energy and stress are their means, and any pair of numbers is in the order of the terminations.", "The slab's atoms weren't shaken in DFT, so any distortion that orders the orbitals at the face may have been missed. In our tests with a U on six faces whose ions have a choice of orbitals, shaking lowered two surface energies, by 12 and 23%.", "The slab is bare and stoichiometric. A learned potential (PET-OMat) chose its cut and starting positions, from which r²SCAN relaxed it, with its middle held. A reconstruction may have been missed.", "The remaining notes are on the crystal's structure and ground state.", "r²SCAN binds monovalent Cu in oxides too weakly against divalent Cu and the metal, by about 0.1 eV for each Cu atom in our test against measurement. So it makes Cu₂O unstable against CuO and Cu, though the real one is stable.", "r²SCAN can choose the wrong magnetic order, or give one to a crystal that really has none."], "caution": "Some of these results are doubtful; see the notes after them.", "structure": {"cell": {"a": 4.781, "b": 5.829, "c": 9.772, "beta": 93.13}, "sites": [["Cu", "1a", -0.0228, 0, 0.0073], ["Co", "1a", 0.2949, 0, 0.529], ["Co", "1b", 0.4158, 0.5, 0.0946], ["Co", "1b", 0.8149, 0.5, 0.5815], ["P", "1a", 0.4561, 0, 0.2102], ["P", "1a", 0.7631, 0, 0.7081], ["P", "1b", 0.2499, 0.5, 0.4028], ["P", "1b", 0.9313, 0.5, 0.9064], ["O", "1a", 0.0751, 0, 0.6889], ["O", "1a", 0.1359, 0, 0.1797], ["O", "1a", 0.5049, 0, 0.3654], ["O", "1a", 0.7198, 0, 0.8631], ["O", "1b", 0.1765, 0.5, 0.2512], ["O", "1b", 0.5684, 0.5, 0.4299], ["O", "1b", 0.6229, 0.5, 0.9257], ["O", "1b", 0.9915, 0.5, 0.7531], ["O", "2c", 0.0986, 0.3012, 0.98], ["O", "2c", 0.1115, 0.2943, 0.4779], ["O", "2c", 0.5867, 0.2138, 0.145], ["O", "2c", 0.6028, 0.2038, 0.6376]], "relaxed_in": "r²SCAN", "starting_structure": "a calculated one from the Alexandria database", "slab": {"atoms": 240, "thickness_A": 21.9, "surface_cell": {"a": 10.64, "b": 11.66, "gamma": 90.0}}}, "values": {"mean_surface_energy_J_per_m2": 0.44, "ionisation_energy_eV": [8.39, 7.83], "electron_affinity_eV": [7.99, 7.43], "work_function_eV": [8.18, 7.62], "mean_tensile_surface_stress_averaged_over_directions_N_per_m": 0.0, "outer_atoms_move_out_from_slab_middle_A": [{"O": -0.14}, {"O": -0.02}], "moment_within_spheres_of_topmost_atoms_μB": [{"Co": 2.85}, {"Co": 2.83}], "their_moment_within_spheres_in_the_crystal_μB": [{"Co": 2.95}, {"Co": 2.92}]}, "ground_state": {"method": "r²SCAN", "program": "dft", "energy_above_hull_meV_per_atom": 57, "magnetic_order": "antiferromagnetic"}, "notes_on_the_results": {"notes": ["The slab has no gap. That may be because its faces have states of their own or charge passes between them, but also because its d or f electrons have filled other orbitals than in the crystal, so all its values are doubtful.", "A calculation of the band edges in HSE06 failed.", "In r²SCAN+U (U = 2.3 eV on Co) the crystal has a gap of 0.45 eV. Here it's relaxed and cut without the U, which our slabs keep only for closed shells, or for magnets with a clear gap. The slab's d or f electrons may still have settled in other orbitals than the crystal's, which isn't checked directly.", "The remaining notes are on the crystal's structure and ground state.", "The crystal's relaxation moved far from the starting structure.", "In its magnetic order, a distortion shifts atoms by up to 0.02 Å, which is averaged out in the structure that is given.", "Without a U, the gap in r²SCAN of a compound with moments on an open d shell can be several times too narrow."]}, "run_times": {"this_property": ["The learned potential PET-OMat, first guess at the structure, which DFT may not use (48 atoms): 13 s on 4 vCPUs (Intel Xeon).", "The learned potential PET-OMat, screening and relaxations of candidate slabs, 4 runs: from 8 s (at most 96 atoms) to 16 min (at most 200 atoms, 9 faces) on 16 vCPUs, summing to 27 min.", "r²SCAN single point, 10 runs (spin-polarised): from 75 s (48 atoms, 54 k-points) to 20 min (144 atoms, 30 k-points, cell with vacuum) on 16 vCPUs, summing to 73 min.", "r²SCAN single point, 2 runs (240 atoms, 30 k-points, spin-polarised, cell with vacuum): 40 to 51 min each on 32 vCPUs (Intel Xeon).", "r²SCAN relaxation in a fixed cell, 4 runs (spin-polarised, cell with vacuum): from 6.3 min (144 atoms, 6 k-points, 7 steps) to 11 min (144 atoms, 16 k-points, 6 steps) on 16 vCPUs, summing to 33 min.", "r²SCAN relaxation in a fixed cell (240 atoms, 16 k-points, spin-polarised, cell with vacuum, 16 steps): 71 min on 32 vCPUs (Intel Xeon).", "r²SCAN single point with band energies, 3 runs (spin-polarised): from 30 s (48 atoms, 18 k-points, bands at 1 k-point) to 10 min (144 atoms, 9 k-points, bands at 14 k-points, cell with vacuum) on 16 vCPUs (AMD EPYC), summing to 12 min.", "HSE06 single point with band energies (48 atoms, 18 k-points, bands at 4 k-points, spin-polarised): 3.4 min on 32 vCPUs (Intel Xeon).", "HSE06 single point (96 atoms, 4 k-points, spin-polarised, cell with vacuum): 8.2 min on 16 vCPUs (AMD EPYC).", "HSE06 single point, with its SCF unconverged, 2 runs (144 atoms, 4 k-points, spin-polarised, cell with vacuum): 1.8 h each on 32 vCPUs (Intel Xeon).", "Together these used 244 vCPU-hours.", "These runs were for 2 cuts of its faces together."]}}